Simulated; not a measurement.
{"formula": "Cs3MoF8", "space_group": "I-42m", "property": "band gap", "method": {"name": "HSE06, without phonons or spin–orbit coupling", "program": "dft", "known_error": "In our one test on a magnet of a 4d or 5d metal HSE06's gap was about 2 eV wider than the measured one, and in 44 magnetic insulators of 3d metals it missed by 0.7 eV on average."}, "notes": ["The least direct gap is taken within one spin.", "Excitations within a partly filled d shell can absorb light far below this gap.", "An atomic sphere holds only a third to three quarters of a 4d or 5d ion's spin.", "Coordinates of k are in the reciprocal axes of the conventional cell.", "The remaining notes are on the crystal's structure and ground state.", "The gap in r²SCAN+U may be too narrow, but a U on Mo or W can also open a gap in a crystal that is really a metal.", "r²SCAN+U can choose the wrong magnetic order, or give one to a crystal that really has none.", "A U can give moments to a compound with one d electron that really has none, as it does the metal SrVO₃, and VO₂, whose ions really pair."], "caution": "The crystal's structure or ground state is in some doubt; see the notes after the results.", "structure": {"cell": {"a": 7.113, "c": 9.076}, "sites": [["Cs", "2a", 0, 0, 0], ["Cs", "4d", 0, 0.5, 0.25], ["Mo", "2b", 0, 0, 0.5], ["F", "8i", 0.1159, 0.1159, 0.3223], ["F", "8i", 0.1919, 0.1919, 0.5654]], "relaxed_in": "r²SCAN+U (U = 2.7 eV on Mo)", "starting_structure": "a calculated one from the Alexandria database"}, "values": {"band_gap_eV": 3.66, "gap_type": "between opposite spins", "valence_top_at": "zone-boundary point k = (0.5, 0.5, 0.5)", "conduction_bottom_at": "zone-boundary point k = (0, 0, 1)", "least_direct_gap_eV": 3.81, "least_direct_gap_at": "zone-boundary point k = (0, 0, 1)", "sizes_of_the_largest_moments_within_atomic_spheres_μB": {"Mo": 0.6}}, "ground_state": {"method": "r²SCAN+U", "program": "dft", "energy_above_hull_meV_per_atom": 10, "band_gap_eV": 3.14, "magnetic_order": "ferromagnetic", "kind_of_order_is_decided_in_this_method": false}, "notes_on_the_results": {"notes": ["The valence top is in the majority spin, and the conduction bottom in the other.", "The remaining notes are on the crystal's structure and ground state.", "The crystal lies 10 meV per atom above another structure of this formula, one built by analogy with a form of K₃TaF₈, in space group Cmc2_1.", "The magnetic order is undecided, since the lowest states are too close to rank with confidence.", "The gap depends on the order: in r²SCAN+U and on the same k-points, another state, with opposed spins and no net moment, has a gap that is 0.13 eV wider."]}, "run_times": {"this_property": ["HSE06 single point with band energies (12 atoms, 3×3×3 k-mesh, bands at 4 k-points, spin-polarised): 16 s on 16 vCPUs (AMD EPYC)."]}}